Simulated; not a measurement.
{"formula": "Ag3(SO4)F", "space_group": "P-43m", "property": "Seebeck coefficient against doping and temperature", "of": {"carriers": "holes"}, "method": {"name": "Boltzmann equation at a constant relaxation time, on r²SCAN's bands with spin–orbit coupling", "program": "The DFT code and BoltzTraP2 26.3.1", "known_error": "In our only tests with gaps over 1 eV in r²SCAN, on three oxides and TiCoSb, whose gaps reach 2.2 eV, it fell short of all 14 measured coefficients, typically by a third."}, "notes": ["BoltzTraP2 interpolated the bands from 62 k-points that symmetry leaves distinct, and misses further points near the edges by about 1 meV.", "Each mass is that of one parabolic band with as many holes and the same conductivity or Seebeck coefficient. Those are of the holes alone, and count the undoped crystal's own among them.", "While one sign of carrier conducts, the coefficient depends on how the relaxation time changes with energy, and not on its length. The second set of values has scattering in proportion to the density of states, which in doped crystals missed measurements by more, nearly always falling short, and sometimes had the wrong sign.", "Doping only moves the Fermi level in the static crystal's bands, which is crude at 10²¹ per cm³. Phonon drag and polarons are left out, and whether the crystal can be so doped or so heated isn't calculated.", "The remaining notes are on the crystal's structure and ground state.", "r²SCAN puts Cu's and Ag's filled d levels too high, so such a compound's gap is typically 0.8 to 1.5 eV too narrow, and can close."], "caution": "Some of these results are doubtful; see the notes after them.", "structure": {"cell": {"a": 4.995}, "sites": [["Ag", "3c", 0, 0.5, 0.5], ["S", "1a", 0, 0, 0], ["O", "4e", 0.1717, 0.1717, 0.1717], ["F", "1b", 0.5, 0.5, 0.5]], "relaxed_in": "r²SCAN", "starting_structure": "a calculated one, made by putting other elements into a structure from the Materials Project or the Crystallography Open Database and relaxing it with the learned potential PET-OMat"}, "values": {"net_doping_per_cm3": [1e+18, 1e+19, 1e+20, 1e+21], "seebeck_coefficient_microvolt_per_K": {"300 K": [643, 445, 253, 109], "600 K": [774, 576, 380, 206], "900 K": [719, 647, 451, 262]}, "seebeck_coefficient_with_scattering_by_density_of_states_microvolt_per_K": {"300 K": [574, 376, 186, 29], "600 K": [676, 478, 281, 102], "900 K": [-423, 506, 351, 164]}, "conductivity_over_relaxation_time_1e18_per_ohm_m_s": {"300 K": [0.017, 0.16, 1.6, 13], "600 K": [0.012, 0.12, 1.2, 10], "900 K": [0.01, 0.091, 0.91, 8.5]}, "undoped_seebeck_coefficient_microvolt_per_K": {"900 K": -493}, "undoped_seebeck_coefficient_with_scattering_by_density_of_states_microvolt_per_K": {"900 K": -665}, "undoped_conductivity_over_relaxation_time_1e18_per_ohm_m_s": {"900 K": 0.0076}, "undoped_carriers_of_each_sign_per_cm3": {"900 K": 1.1e+17}, "fermi_level_below_the_valence_band_top_eV": {"300 K": [-0.13, -0.07, 0.0, 0.09], "600 K": [-0.33, -0.21, -0.09, 0.05], "900 K": [-0.56, -0.39, -0.21, -0.02]}, "conductivity_mass_in_electron_masses": {"300 K": [1.7, 1.7, 1.8, 2.2], "600 K": [2.4, 2.4, 2.4, 2.7], "900 K": [3.1, 3.1, 3.1, 3.3]}, "seebeck_mass_in_electron_masses": {"300 K": [3.2, 3.2, 3.2, 4.0], "600 K": [4.4, 4.4, 4.5, 5.0], "900 K": [5.1, 5.1, 5.2, 5.4]}, "highest_power_factor_over_relaxation_time_1e10_W_per_m_K2_s": {"300 K": 15, "600 K": 44, "900 K": 58}, "doping_at_that_power_factor_per_cm3": {"300 K": 1e+21, "600 K": 1e+21, "900 K": 1e+21}, "seebeck_coefficient_at_that_power_factor_microvolt_per_K": {"300 K": 109, "600 K": 206, "900 K": 262}, "gap_of_these_bands_eV": 1.19}, "ground_state": {"method": "r²SCAN", "program": "dft", "energy_above_hull_meV_per_atom": 7, "magnetic_order": "none"}, "notes_on_the_results": {"notes": ["The undoped crystal's own electrons and holes change the coefficient by 10 μV/K or more up to 10¹⁸ per cm³ at 900 K, and the second set's often at heavier doping and lower temperature too. Those values hang on the gap, and on giving electrons and holes the same relaxation time. r²SCAN usually makes a gap too narrow. HSE06 gives these bands a gap of 2.55 eV.", "The bands have a gap of 1.19 eV, against a gap of 1.22 eV without spin–orbit coupling.", "Within 0.3 eV of their top, the valence bands have maxima at M (3 valleys), at M (3 valleys, 0.16 eV lower) and at M (3 valleys, 0.20 eV lower). Valleys with a barrier of under 15 meV between them count as one.", "The undoped values hang on the gap, and the coefficient above all on the assumption that electrons and holes have the same relaxation time. At 300 and 600 K the gap is too wide for the sums to give them.", "The highest power factor is sought among the dopings of 10¹⁷ to 10²¹ per cm³ that give the coefficient the carriers' own sign, and leave the Fermi level within 0.5 eV of the gap. At 300, 600 and 900 K it is still rising at one of those limits."]}, "run_times": {"this_property": ["r²SCAN+SOC single point with band energies, 2 runs (9 atoms, 5×5×5 k-mesh): 9 s (bands at 28 k-points) and 12 s (bands at 66 k-points) on 16 vCPUs (AMD EPYC).", "r²SCAN+SOC single point with band energies (9 atoms, 5×5×5 k-mesh, bands at 8 k-points): 11 s on 4 vCPUs (AMD EPYC).", "BoltzTraP2, band interpolation and Boltzmann transport (9 atoms, 18 bands, 62 irreducible k-points): 7 s on 4 vCPUs (Intel Xeon).", "BoltzTraP2, band interpolation and search for valleys (9 atoms, 18 bands, 62 irreducible k-points): 2 s on 4 vCPUs (Intel Xeon).", "Together these used 6.9 vCPU-minutes."]}}